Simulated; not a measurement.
{"formula": "Ba4Hf3TiO12", "space_group": "Amm2", "property": "piezoelectric response", "method": {"name": "r²SCAN, from the Berry phases and stresses of strained cells, the Born charges and the vibrations at Γ, at 0 K", "program": "dft", "known_error": "In our tests of r²SCAN on three crystals like wurtzite, d₃₃ was 2 to 20% from the measured one, and a soft crystal's coefficients, or those whose electrons' and atoms' parts largely cancel, can be much further off."}, "notes": ["The coefficients are the independent ones of one domain, in Voigt's notation, with x along a and y in the plane of a and b. e is for a held strain, and d for a free crystal. Both change sign in the inverted crystal.", "The values leave out spin–orbit coupling.", "The remaining notes are on the crystal's structure and ground state.", "In a wide-gap oxide of Ti, V, Nb, Ta, Mo or W, the gap in r²SCAN is typically 0 to 15% below the measured edge of absorption, by our tests."], "structure": {"cell": {"a": 16.438, "b": 5.881, "c": 5.898}, "sites": [["Ba", "4c", 0.1272, 0, 0], ["Ba", "4c", 0.3808, 0, 0.0103], ["Hf", "2a", 0, 0, 0.4995], ["Hf", "4c", 0.2543, 0, 0.501], ["Ti", "2b", 0.5, 0, 0.5349], ["O", "4c", 0.1273, 0, 0.4989], ["O", "4c", 0.3822, 0, 0.4903], ["O", "4d", 0, 0.2501, 0.2495], ["O", "4e", 0.5, 0.2382, 0.7372], ["O", "8f", 0.2539, 0.2497, 0.7497]], "relaxed_in": "r²SCAN", "starting_structure": "a guess, made by putting other elements into another crystal's structure, and relaxing or resizing it with learned potentials"}, "values": {"largest_longitudinal_e_C_per_m2": 1.15, "largest_longitudinal_d_pC_per_N": 4.7, "largest_shear_d_pC_per_N": 7.9, "size_of_hydrostatic_d_pC_per_N": 3.4, "largest_longitudinal_g_mV_m_per_N": 16.5, "largest_thickness_coupling_k2_percent": 1.7, "largest_shear_thickness_coupling_k2_percent": 2.2, "largest_clamped_film_e31f_C_per_m2": 0.46, "largest_harvesting_figure_GPa": 0.75, "e_C_per_m2": {"e15": 0.33, "e24": 0.82, "e31": -0.11, "e32": 0.58, "e33": 1.0}, "d_pC_per_N": {"d15": 3.3, "d24": 7.9, "d31": -1.8, "d32": 1.4, "d33": 3.7}, "elastic_constants_GPa": {"C11": 324, "C12": 89.8, "C13": 90.3, "C22": 289, "C23": 86.5, "C33": 278, "C44": 103, "C55": 101, "C66": 102}}, "ground_state": {"method": "r²SCAN", "program": "dft", "energy_above_hull_meV_per_atom": 2, "magnetic_order": "none"}, "notes_on_the_results": {"notes": ["The longitudinal e is largest in size along (x, y, z) = (0.00, 0.63, 0.78), at +1.15 C/m². Of that, −0.09 comes from the electrons with the atoms held, and +1.24 from the atoms' shifts.", "A plate's most nearly longitudinal thickness vibration has a coupling k² of up to 1.7%, with the plate's normal along (x, y, z) = (0.00, 0.59, 0.81). Along it, the static permittivity with the cell held is 31.1, and the stiffness against stretching is 286 GPa. A shear thickness vibration's k² is up to 2.2%, with the normal along b. Its motion is along (x, y, z) = (0.00, 0.00, 1.00), with an e of 0.82 C/m² in size and a stiffness at zero field of 103 GPa. The static permittivity along that normal is 32.9.", "In a film that its substrate holds in the plane, the transverse coefficient e₃₁,f, which is the charge on its faces for a stretch in the plane, is up to 0.46 C/m² in size, with the film's normal along (x, y, z) = (0.00, 0.52, 0.86). With that normal, e₃₁,f is −0.46 C/m² for a stretch along (x, y, z) = (1.00, 0.00, 0.00), against −0.11 for one across that. Of the −0.46, +0.10 comes from the electrons with the atoms held, and −0.56 from the atoms' shifts. The harvesting figure e₃₁,f²/ε is up to 0.75 GPa, with the normal along (x, y, z) = (0.00, 0.48, 0.88), where the film's relative permittivity is 31.3.", "In size, the largest longitudinal d is 4.7 pC/N, along (x, y, z) = (0.00, 0.67, 0.75). The largest voltage coefficient g of a plate with electrodes on its faces, which is d over the free crystal's permittivity, both along its normal, is 16.5 mV m/N, along (x, y, z) = (0.00, 0.64, 0.77). The largest shear coefficient of any cut is 7.9 pC/N in size, with the field along b, and the shear in a plane that contains the field. The hydrostatic coefficient, which is the polarisation that an equal pressure on all sides gives, is 3.4 pC/N in size. For a field along the polar axis, in whichever sense gives the larger result, the least of the three principal strain coefficients is −1.8 pC/N."]}, "run_times": {"this_property": ["r²SCAN DFPT Γ-point phonons, permittivity and Born charges with their ground state (20 atoms, 32 k-points, further k-points of its own for the field's response): 80 s on 16 vCPUs (Intel Xeon).", "r²SCAN single point with Berry-phase polarisation, 7 runs (20 atoms, 72 k-points): 39 to 54 s each on 4 vCPUs, summing to 5.6 min.", "Together these used 44 vCPU-minutes."]}}